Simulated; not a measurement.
{"material": "amorphous Fe₆₇B₃₃", "nominal_atomic_percent": {"B": 33.0, "Fe": 67.0}, "how_its_cells_were_made": "The learned potential PET-OMat-S 1.0 cooled 4 melts of about 100 atoms (starting temperature 2300 to 2600 K) at 63 to 72 K/ps, with its pressure corrected to DFT's, to 45% of their starting temperature, and then to 300 K in a few ps. VASP, in r²SCAN at one k-point, with collinear spin from a ferromagnetic start, then relaxed each glass's atoms and volume at 0 K. So fast a quench leaves more disorder than a real glass has, and the composition may really crystallise or unmix.", "cell": "Number 3 of 4. One cell's values scatter about the glass's.", "atoms_in_the_cell": {"B": 32, "Fe": 65}, "structure": {"method": "A learned potential's quench, relaxed in r²SCAN by VASP.", "cubic_cell_side_angstrom": 9.768, "positions_angstrom": {"B": [[0.63, 7.28, 0.48], [6.94, 0.54, 1.88], [5.5, 3.71, 4.69], [2.64, 9.57, 1.93], [9.21, 7.89, 1.7], [1.97, 4.75, 5.02], [8.38, 1.55, 2.42], [2.61, 4.75, 9.35], [2.92, 7.3, 6.81], [9.48, 2.22, 1.24], [1.08, 9.22, 4.4], [3.25, 3.17, 9.65], [4.53, 0.43, 9.36], [2.98, 1.39, 2.64], [9.15, 4.84, 3.17], [5.09, 2.46, 7.07], [6.65, 6.48, 3.58], [7.42, 8.14, 4.23], [3.31, 5.04, 2.4], [6.96, 6.04, 7.78], [6.12, 3.67, 1.23], [0.28, 4.54, 7.39], [5.64, 5.63, 4.83], [5.64, 8.71, 6.44], [3.87, 8.31, 5.78], [6.69, 2.82, 7.86], [8.68, 2.86, 5.38], [5.33, 5.56, 8.34], [1.08, 1.27, 7.16], [8.01, 0.23, 8.73], [8.04, 1.53, 4.21], [1.79, 0.12, 8.39]], "Fe": [[9.66, 5.17, 5.25], [4.55, 4.97, 0.55], [3.52, 6.51, 8.69], [2.4, 6.32, 1.05], [8.73, 9.76, 0.97], [2.74, 1.24, 0.37], [9.5, 5.75, 1.37], [6.34, 9.38, 0.08], [9.56, 9.26, 7.63], [6.54, 2.48, 2.92], [7.13, 8.17, 7.75], [4.13, 8.79, 7.91], [9.76, 2.95, 3.61], [1.6, 3.15, 8.31], [5.39, 7.88, 4.51], [6.83, 4.46, 9.19], [1.34, 7.99, 2.67], [5.86, 4.46, 6.56], [9.31, 8.08, 5.51], [6.18, 0.21, 3.82], [4.96, 6.69, 6.69], [8.81, 9.39, 3.39], [1.54, 7.76, 8.31], [4.79, 0.51, 1.8], [2.15, 5.37, 6.94], [4.58, 0.6, 5.8], [1.36, 5.47, 3.17], [4.04, 4.08, 7.99], [2.46, 3.4, 3.49], [5.84, 7.07, 9.59], [8.22, 3.71, 1.77], [3.57, 3.42, 5.75], [0.98, 3.13, 5.99], [9.12, 3.77, 9.23], [6.09, 0.76, 7.78], [6.67, 2.28, 5.65], [7.45, 4.51, 4.31], [8.11, 4.22, 6.94], [8.81, 6.8, 3.48], [0.28, 1.39, 9.26], [1.47, 3.52, 1.16], [2.21, 1.36, 4.83], [6.98, 5.71, 1.65], [7.46, 1.98, 0.17], [3.73, 8.42, 0.56], [6.91, 8.16, 2.12], [1.63, 7.13, 5.06], [2.05, 9.25, 6.33], [8.58, 1.84, 7.38], [8.32, 7.26, 9.59], [4.63, 6.95, 2.28], [4.1, 2.95, 1.76], [7.3, 6.62, 5.72], [4.47, 1.99, 3.95], [0.85, 5.59, 9.06], [9.69, 0.88, 5.37], [9.14, 6.45, 7.4], [1.23, 9.12, 0.5], [0.96, 0.94, 2.58], [5.16, 2.37, 9.43], [3.6, 5.95, 4.47], [3.31, 1.51, 7.73], [5.21, 4.65, 2.99], [7.44, 9.64, 5.78], [3.3, 9.15, 3.86]]}}, "density": {"method": "The volume that VASP's r²SCAN gave after the learned potential's quench.", "known_error": "Against 31 measured amorphous metals it was 3% high on average, and its root-mean-square error in a change was 9%.", "g_per_cm3": 7.08}}